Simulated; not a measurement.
{"material": "La(001) on C(111) (diamond structure)", "family": "metal films on ceramics with which they would react", "design": {"metal": "La(001)", "substrate": "diamond(111)"}, "interface": "La(001) on C(111) (diamond structure)", "metal_structure": "fcc", "model": "A clean film on a clean face, at 0 K. It is strained to a common cell with at least six of its atoms to a layer, and never to a smaller one or a multiple of that, even where the two lattices match, so it usually meets the face at many different sites. The work of adhesion is the work to part them, or twice the metal's surface energy if that is less. The contact angle follows from it by the Young–Dupré equation.", "method": "r²SCAN+rVV10 with PAW at 450 eV, in the DFT code. The learned potential PET-MAD searched for the face's reconstruction and the film's placing, and DFT relaxed the lowest that it found, with the ceramic's lower half held and the film's outer layers rigid. There is no dipole correction. The ceramic's surface energy is for a slab 32 Å thick, with four times the layers of the one under the film and all its atoms free, by r²SCAN+rVV10, with its own PAW datasets and a smooth cutoff centred on 450 eV, with a dipole correction and 0.05 eV of smearing. A slab half as thick gives the same within 1%. Each material's crystal, the ceramic's surface energy, the metal's and an insulator's band edges were calculated once beforehand, and aren't among this design's timed runs. The crystals and edges are from the DFT code, and a surface energy whose method isn't given above is from the DFT code.", "check_against_measurements": {"summary": "This method failed its check. On 45 pairs that would react, changes in the work of adhesion were 1.3 J/m² from those of liquid drops, mostly read at second hand, where 0.45 was allowed and predicting none gives 0.94. Under half of the large changes had the right sign. The drops' works were divided by 0.78, for temperature. A real drop lies on the products of its reaction, while this film lies on the unreacted crystal. The angle was not scored, and the height and any barrier are unchecked.", "properties": {}}, "known_limit": "The work to part is the strained film's, while the metal's surface energy is the unstrained one. The contact angle, the cap on the work of adhesion and any interface energy therefore mix the two, and may be biased where the strain changes the film's area by over 5%, as it does in this cell. The size of that bias wasn't calculated.", "caution": "Some of these results are doubtful; see the notes after them.", "work_of_adhesion_J_per_m2": 1.68, "work_to_part_J_per_m2": 2.09, "work_to_part_before_sides_relax_J_per_m2": 2.64, "work_to_part_by_PET_MAD_J_per_m2": 1.35, "given_back_as_sides_relax_J_per_m2": {"film": 0.19, "ceramic": 0.37}, "contact_angle_degrees": 0, "metal_surface_energy_J_per_m2": 0.84, "ceramic_surface_energy_mean_of_both_faces_J_per_m2": 4.15, "first_layer_above_highest_ceramic_atom_angstrom": 2.16, "first_layer_to_nearest_ceramic_atom": {"La–C": {"least_angstrom": 2.39, "mean_angstrom": 2.58, "film_atoms": 7, "film_atoms_near_the_least": 7, "near_means_within_angstrom": 0.35}}, "in_the_top_angstrom_of_a_cell_of_the_bare_face": "4 C", "area_angstrom2": 87.7, "film_principal_strains": [-0.038, -0.0479], "angle_as_laid_between_film_shortest_in_plane_bond_and_face_shortest_repeat_degrees": 44.7, "k_mesh": [5, 2, 1], "electron_barrier_with_HSE06_edges_eV": 3.78, "ceramic_HSE06_gap_on_its_mesh_eV": 5.34, "barrier_range_over_the_middle_atoms_eV": 0.35, "barrier_definition": "The bulk's HSE06 conduction edge, lined up on the electrostatic potential at the slab's middle atoms, less the slab's r²SCAN+rVV10 Fermi level. The range is the span of those atoms' line-ups. That span is between single sites of a thin, relaxed slab, and isn't the mean's error. In 173 test designs the innermost atoms alone moved the mean by at most about 0.25 eV.", "bulk_HSE06_and_r2SCAN_edges_seconds_on_16_CPUs": 7, "structure_relaxed_by_PET_MAD": {"cell_angstrom": [[2.516, 4.358, 0.0], [-16.354, 6.537, 0.0], [0.0, 0.0, 28.925]], "elements": ["C", "C", "C", "C", "C", "C", "C", "C", "C", "C", "C", "C", "C", "C", "C", "C", "C", "C", "C", "C", "C", "C", "C", "C", "C", "C", "C", "C", "C", "C", "C", "C", "C", "C", "C", "C", "C", "C", "C", "C", "C", "C", "C", "C", "C", "C", "C", "C", "C", "C", "C", "C", "C", "C", "C", "C", "C", "C", "C", "C", "C", "C", "C", "C", "C", "C", "C", "C", "C", "C", "C", "C", "C", "C", "C", "C", "C", "C", "C", "C", "C", "C", "C", "C", "C", "C", "C", "C", "C", "C", "C", "C", "C", "C", "C", "C", "C", "C", "C", "C", "C", "C", "C", "C", "C", "C", "C", "C", "C", "C", "C", "C", "C", "C", "C", "C", "C", "C", "C", "C", "C", "C", "C", "C", "C", "C", "C", "C", "La", "La", "La", "La", "La", "La", "La", "La", "La", "La", "La", "La", "La", "La", "La", "La", "La", "La", "La", "La", "La", "La", "La", "La", "La", "La", "La", "La"], "positions_angstrom": [[-8.234, 7.659, 5.502], [-9.492, 5.48, 5.502], [-4.46, 5.48, 5.502], [-5.718, 3.302, 5.502], [-0.686, 3.302, 5.502], [-1.944, 1.123, 5.502], [-13.265, 7.659, 5.502], [-12.007, 9.838, 5.502], [-5.622, 7.604, 6.195], [-6.88, 5.425, 6.195], [-1.848, 5.425, 6.195], [-3.106, 3.247, 6.195], [-14.427, 9.783, 6.195], [-15.685, 7.604, 6.195], [-10.653, 7.604, 6.195], [-11.911, 5.425, 6.195], [-9.459, 6.915, 5.5], [-10.717, 4.736, 5.5], [-5.685, 4.736, 5.5], [-4.427, 6.915, 5.5], [-1.911, 2.557, 5.5], [-0.653, 4.736, 5.5], [-14.491, 6.915, 5.5], [-13.233, 9.094, 5.5], [-7.048, 6.975, 6.2], [-8.306, 4.796, 6.2], [-3.274, 4.796, 6.2], [-4.532, 2.618, 6.2], [0.5, 2.618, 6.2], [-0.758, 0.439, 6.2], [-12.08, 6.975, 6.2], [-10.822, 9.154, 6.2], [-10.126, 7.299, 7.734], [-11.384, 5.12, 7.734], [-6.352, 5.12, 7.734], [-5.094, 7.299, 7.734], [-2.578, 2.941, 7.734], [-1.32, 5.12, 7.734], [-15.158, 7.299, 7.734], [-13.9, 9.478, 7.734], [-7.511, 7.242, 7.754], [-8.769, 5.063, 7.754], [-3.737, 5.063, 7.754], [-4.995, 2.884, 7.754], [0.037, 2.884, 7.754], [-1.221, 0.705, 7.754], [-12.543, 7.242, 7.754], [-11.285, 9.421, 7.754], [-11.322, 6.537, 8.259], [-10.064, 8.715, 8.259], [-7.548, 4.358, 8.259], [-6.29, 6.537, 8.259], [-3.774, 2.179, 8.259], [-2.516, 4.358, 8.259], [0.0, 0.0, 8.259], [1.258, 2.179, 8.259], [-8.806, 6.537, 8.259], [-10.064, 4.358, 8.259], [-5.032, 4.358, 8.259], [-3.774, 6.537, 8.259], [-1.258, 2.179, 8.259], [-0.0, 4.358, 8.259], [-13.838, 6.537, 8.259], [-12.58, 8.715, 8.259], [-11.325, 6.537, 9.914], [-10.066, 8.718, 9.914], [-7.551, 4.357, 9.906], [-6.291, 6.54, 9.906], [-3.779, 2.182, 9.912], [-2.52, 4.361, 9.912], [-0.002, 0.002, 9.919], [1.256, 2.18, 9.918], [-8.816, 6.543, 9.74], [-10.073, 4.364, 9.738], [-5.043, 4.365, 9.736], [-3.78, 6.541, 9.741], [-1.266, 2.184, 9.744], [-0.007, 4.362, 9.747], [-13.845, 6.541, 9.741], [-12.586, 8.72, 9.747], [-8.757, 7.961, 10.318], [-10.015, 5.782, 10.318], [-4.98, 5.783, 10.31], [-6.24, 3.6, 10.31], [-1.208, 3.604, 10.322], [-2.467, 1.424, 10.322], [-13.786, 7.96, 10.324], [-12.528, 10.139, 10.325], [-8.857, 3.662, 10.33], [-7.595, 5.838, 10.331], [-2.563, 5.838, 10.343], [-3.831, 3.665, 10.329], [1.214, 3.658, 10.352], [-0.051, 1.483, 10.342], [-11.365, 8.015, 10.351], [-12.63, 5.84, 10.336], [-9.374, 8.33, 12.757], [-10.643, 6.131, 12.754], [-5.637, 6.165, 12.648], [-6.898, 3.976, 12.648], [-1.884, 3.981, 12.714], [-3.131, 1.821, 12.714], [-14.437, 8.319, 12.76], [-13.165, 10.524, 12.762], [-9.335, 3.937, 11.828], [-8.076, 6.114, 11.82], [-3.054, 6.121, 11.857], [-4.309, 3.941, 11.821], [0.73, 3.936, 11.854], [-0.522, 1.755, 11.84], [-11.844, 8.291, 11.846], [-13.09, 6.106, 11.829], [-10.684, 7.62, 12.778], [-11.953, 5.448, 12.68], [-6.907, 5.439, 12.637], [-5.672, 7.632, 12.625], [-3.171, 3.284, 12.633], [-1.919, 5.466, 12.71], [-15.756, 7.645, 12.72], [-14.478, 9.812, 12.775], [-8.248, 7.673, 11.827], [-9.511, 5.485, 11.827], [-4.478, 5.492, 11.834], [-5.737, 3.31, 11.834], [-0.708, 3.31, 11.835], [-1.962, 1.138, 11.836], [-13.287, 7.662, 11.834], [-12.02, 9.856, 11.834], [-12.483, 8.668, 14.546], [-9.299, 9.746, 15.237], [-16.378, 10.912, 14.57], [-12.839, 11.789, 15.27], [-21.04, 13.608, 15.082], [-17.284, 14.342, 15.095], [-22.256, 17.221, 14.575], [-11.241, 10.83, 17.794], [-10.153, 7.296, 17.904], [-15.31, 13.156, 17.787], [-14.634, 9.913, 17.978], [-19.854, 15.814, 17.735], [-18.749, 12.253, 17.79], [-23.312, 14.916, 17.735], [-12.399, 8.594, 20.81], [-8.985, 9.528, 20.81], [-16.712, 11.084, 20.81], [-13.298, 12.018, 20.81], [-21.026, 13.575, 20.81], [-17.611, 14.508, 20.81], [-21.924, 16.999, 20.81], [-11.141, 10.773, 23.425], [-10.243, 7.349, 23.425], [-15.454, 13.263, 23.425], [-14.556, 9.84, 23.425], [-19.768, 15.754, 23.425], [-18.869, 12.33, 23.425], [-23.182, 14.82, 23.425]]}, "structure_relaxed_by_DFT": {"cell_angstrom": [[2.516, 4.358, 0.0], [-16.354, 6.537, 0.0], [0.0, 0.0, 28.925]], "elements": ["C", "C", "C", "C", "C", "C", "C", "C", "C", "C", "C", "C", "C", "C", "C", "C", "C", "C", "C", "C", "C", "C", "C", "C", "C", "C", "C", "C", "C", "C", "C", "C", "C", "C", "C", "C", "C", "C", "C", "C", "C", "C", "C", "C", "C", "C", "C", "C", "C", "C", "C", "C", "C", "C", "C", "C", "C", "C", "C", "C", "C", "C", "C", "C", "C", "C", "C", "C", "C", "C", "C", "C", "C", "C", "C", "C", "C", "C", "C", "C", "C", "C", "C", "C", "C", "C", "C", "C", "C", "C", "C", "C", "C", "C", "C", "C", "C", "C", "C", "C", "C", "C", "C", "C", "C", "C", "C", "C", "C", "C", "C", "C", "C", "C", "C", "C", "C", "C", "C", "C", "C", "C", "C", "C", "C", "C", "C", "C", "La", "La", "La", "La", "La", "La", "La", "La", "La", "La", "La", "La", "La", "La", "La", "La", "La", "La", "La", "La", "La", "La", "La", "La", "La", "La", "La", "La"], "positions_angstrom": [[-8.234, 7.659, 5.502], [-9.492, 5.48, 5.502], [-4.46, 5.48, 5.502], [-5.718, 3.302, 5.502], [-0.686, 3.302, 5.502], [-1.944, 1.123, 5.502], [-13.265, 7.659, 5.502], [-12.007, 9.838, 5.502], [-5.622, 7.604, 6.195], [-6.88, 5.425, 6.195], [-1.848, 5.425, 6.195], [-3.106, 3.247, 6.195], [-14.427, 9.783, 6.195], [-15.685, 7.604, 6.195], [-10.653, 7.604, 6.195], [-11.911, 5.425, 6.195], [-9.459, 6.915, 5.5], [-10.717, 4.736, 5.5], [-5.685, 4.736, 5.5], [-4.427, 6.915, 5.5], [-1.911, 2.557, 5.5], [-0.653, 4.736, 5.5], [-14.491, 6.915, 5.5], [-13.233, 9.094, 5.5], [-7.048, 6.975, 6.2], [-8.306, 4.796, 6.2], [-3.274, 4.796, 6.2], [-4.532, 2.618, 6.2], [0.5, 2.618, 6.2], [-0.758, 0.439, 6.2], [-12.08, 6.975, 6.2], [-10.822, 9.154, 6.2], [-10.126, 7.299, 7.734], [-11.384, 5.12, 7.734], [-6.352, 5.12, 7.734], [-5.094, 7.299, 7.734], [-2.578, 2.941, 7.734], [-1.32, 5.12, 7.734], [-15.158, 7.299, 7.734], [-13.9, 9.478, 7.734], [-7.511, 7.242, 7.754], [-8.769, 5.063, 7.754], [-3.737, 5.063, 7.754], [-4.995, 2.884, 7.754], [0.037, 2.884, 7.754], [-1.221, 0.705, 7.754], [-12.543, 7.242, 7.754], [-11.285, 9.421, 7.754], [-11.322, 6.537, 8.259], [-10.064, 8.715, 8.259], [-7.548, 4.358, 8.259], [-6.29, 6.537, 8.259], [-3.774, 2.179, 8.259], [-2.516, 4.358, 8.259], [0.0, 0.0, 8.259], [1.258, 2.179, 8.259], [-8.806, 6.537, 8.259], [-10.064, 4.358, 8.259], [-5.032, 4.358, 8.259], [-3.774, 6.537, 8.259], [-1.258, 2.179, 8.259], [0.0, 4.358, 8.259], [-13.838, 6.537, 8.259], [-12.58, 8.715, 8.259], [-11.323, 6.536, 9.91], [-10.064, 8.716, 9.91], [-7.55, 4.357, 9.901], [-6.29, 6.539, 9.901], [-3.775, 2.179, 9.907], [-2.517, 4.358, 9.907], [-0.0, 0.0, 9.913], [1.258, 2.179, 9.913], [-8.815, 6.542, 9.737], [-10.074, 4.363, 9.734], [-5.04, 4.362, 9.733], [-3.779, 6.539, 9.74], [-1.265, 2.183, 9.738], [-0.005, 4.361, 9.745], [-13.844, 6.54, 9.739], [-12.585, 8.718, 9.745], [-8.756, 7.959, 10.315], [-10.013, 5.782, 10.315], [-4.977, 5.78, 10.31], [-6.236, 3.599, 10.31], [-1.205, 3.601, 10.319], [-2.463, 1.421, 10.319], [-13.783, 7.959, 10.321], [-12.526, 10.135, 10.321], [-8.86, 3.662, 10.33], [-7.595, 5.837, 10.332], [-2.56, 5.836, 10.344], [-3.827, 3.662, 10.331], [1.215, 3.656, 10.352], [-0.052, 1.482, 10.34], [-11.363, 8.012, 10.349], [-12.63, 5.839, 10.34], [-9.377, 8.329, 12.722], [-10.644, 6.134, 12.721], [-5.635, 6.17, 12.619], [-6.902, 3.974, 12.62], [-1.865, 3.978, 12.694], [-3.12, 1.804, 12.694], [-14.43, 8.32, 12.711], [-13.162, 10.515, 12.711], [-9.331, 3.934, 11.829], [-8.06, 6.106, 11.826], [-3.035, 6.11, 11.853], [-4.292, 3.93, 11.823], [0.74, 3.93, 11.862], [-0.516, 1.75, 11.834], [-11.83, 8.282, 11.857], [-13.087, 6.103, 11.834], [-10.657, 7.604, 12.717], [-11.968, 5.456, 12.692], [-6.892, 5.431, 12.641], [-5.65, 7.62, 12.584], [-3.174, 3.284, 12.647], [-1.881, 5.442, 12.668], [-15.75, 7.64, 12.682], [-14.447, 9.793, 12.719], [-8.247, 7.675, 11.83], [-9.513, 5.483, 11.83], [-4.467, 5.484, 11.833], [-5.725, 3.305, 11.833], [-0.706, 3.306, 11.84], [-1.958, 1.136, 11.84], [-13.282, 7.66, 11.84], [-12.017, 9.851, 11.84], [-12.557, 8.702, 14.599], [-9.249, 9.698, 15.157], [-16.505, 10.982, 14.694], [-13.132, 11.937, 15.11], [-21.039, 13.596, 15.01], [-17.189, 14.285, 15.03], [-22.418, 17.301, 14.564], [-11.264, 10.847, 18.134], [-10.319, 7.393, 18.064], [-15.48, 13.314, 18.085], [-14.604, 9.886, 18.098], [-19.901, 15.836, 18.005], [-18.913, 12.347, 18.022], [-23.273, 14.912, 17.905], [-12.476, 8.647, 20.6], [-9.061, 9.581, 20.6], [-16.789, 11.137, 20.6], [-13.374, 12.071, 20.6], [-21.102, 13.628, 20.6], [-17.687, 14.561, 20.6], [-22.0, 17.052, 20.6], [-11.218, 10.826, 23.215], [-10.319, 7.402, 23.215], [-15.531, 13.316, 23.215], [-14.632, 9.892, 23.215], [-19.844, 15.806, 23.215], [-18.945, 12.382, 23.215], [-23.258, 14.873, 23.215]]}, "work_of_adhesion_is_capped": "The calculated work to part is larger than the metal's own work of cohesion, so the work of adhesion is the latter. The work to part is the interface's, and a margin of under about 0.1 J/m² doesn't settle which would break first.", "notes_on_the_results": {"warnings": ["The film lies on a thinner slab than the surface energy is for, and wasn't tried on a thicker one.", "By PET-MAD's energies of known phases, these two would react, by 0.35 eV an atom. This is their contact before any new phase has grown."]}, "run_times": ["search of a film's placings with PET-MAD (156 atoms): 109 s on 16 vCPUs (AMD EPYC).", "r²SCAN+rVV10 relaxation of a slab, 5 runs (28 to 156 atoms): 169 to 707 s each on 16 vCPUs (AMD EPYC, Intel Xeon).", "r²SCAN+rVV10 levels of a slab (156 atoms): 94 s on 16 vCPUs (Intel Xeon)."]}